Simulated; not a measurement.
{"formula": "RbNa2Te4", "space_group": "C2/c", "property": "Bader charges", "method": {"name": "r²SCAN+rVV10, with Bader's analysis of the density", "program": "our DFT code", "known_error": "In our tests on over 100 crystals, our DFT code's and VASP's mean charges of an element differed by 0.01 e in the median, and by about 0.3 e at most, in perchlorates, where our DFT code's match a calculation with all the electrons."}, "notes": ["Sites are numbered by element in the order of the structure's list, and are given only where an element's atoms differ by 0.05 e or more.", "A Bader charge is not an oxidation state: in a salt it's usually smaller, and in an alloy it also counts how the atoms share the space.", "Our own script averages the atoms' charges, and gives any maximum of the density on a bond between two like atoms of a non-metal or metalloid to those atoms.", "Electrons between the atoms, as in an electride, count as an atom's unless the density has a maximum there.", "The values leave out spin–orbit coupling."], "values": {"mean_charges_e": {"Rb": 0.8, "Na": 0.84, "Te": -0.62}, "charges_of_unlike_sites_e": {"Te1": -0.65, "Te2": -0.59}, "mean_basin_volumes_Å3": {"Rb": 29.8, "Na": 9.8, "Te": 45.2}}, "structure": {"cell": {"a": 20.758, "b": 5.028, "c": 9.345, "beta": 103.3}, "sites": [["Rb", "4e", 0, 0.1176, 0.25], ["Na", "8f", 0.2455, 0.4761, 0.6238], ["Te", "8f", 0.1361, 0.3945, 0.821], ["Te", "8f", 0.1399, 0.0127, 0.0691]], "relaxed_in": "r²SCAN+rVV10", "starting_structure": "a calculated one from the Alexandria database"}, "ground_state": {"method": "r²SCAN+rVV10", "program": "our DFT code", "energy_above_hull_meV_per_atom": 73, "magnetic_order": "none"}, "notes_on_the_results": {"notes": ["The basins leave out 3% of the cell, where the density is under 0.001 electrons per bohr³."]}, "run_times": {"this_property": ["Our DFT code, r²SCAN+rVV10 single point with Bader charges (14 atoms, 225 k-points): 30 s on 16 vCPUs (Intel Xeon)."]}}